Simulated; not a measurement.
{"formula": "VO", "space_group": "Fm-3m", "property": "cell", "units": {"volume": "Å³ per atom", "a": "Å"}, "notes": ["A calculated cell leaves out zero-point and thermal expansion, unless its method names them.", "The starting structure is a calculated one from the Materials Project, with 2 atoms in the primitive cell.", "Real VO has many of both its V and its O sites empty. This is the ideal structure, with none empty.", "The ground states with a U are in r²SCAN+U (U = 1 eV on V) and PBE+U (U = 2.4 eV on V).", "Each ground state has the lowest of a few collinear magnetic orders, which needn't be the real crystal's.", "A method without structure_from relaxed the crystal itself. Its time sums all of its runs on this crystal, with any search of magnetic orders. A method with structure_from starts from that ground state, whose runs its time leaves out, and so does one with relaxed_again_from, which then relaxes the crystal by its own method. Runs on elements and free atoms, which many crystals share, are mostly left out too. Machines differ, so like runs' times can differ severalfold. K-points are counted before symmetry."], "notes_on_several_methods": [{"methods": ["LDA", "AM05", "PBEsol", "optB86b-vdW", "PBE+D3"], "note": "The ground state's runs didn't search the filling of the open d or f shell, so a state of lower energy, perhaps with a gap, may have been missed."}], "calculated": {"learned potentials": [{"method": "PET-OMATPES (a learned potential that was trained on r²SCAN), at its own relaxed structure and not DFT's", "program": "UPET 0.3.1; MACE 0.3.16; ASE 3.30", "calculation": "a look by learned potentials", "values": {"volume": 10.42}, "vCPU_hours": 0.36, "longest_run": "The learned potentials MACE-MPA-0, PET-MAD, PET-OMat and PET-OMATPES, relaxation in each (8 atoms): 48 s on 4 vCPUs (AMD EPYC)"}], "the local density approximation": [{"method": "LDA", "program": "our DFT code", "values": {"volume": 8.74, "a": 4.12}, "magnetic_order": "antiferromagnetic", "vCPU_hours": 0.16, "longest_run": "Our DFT code, LDA relaxation (4 atoms, 1,134 k-points, spin-polarised, 7 steps): 17 s on 4 vCPUs (Intel Xeon)"}], "GGAs": [{"method": "AM05", "program": "VASP 6.6.1", "values": {"volume": 9.11, "a": 4.177}, "magnetic_order": "antiferromagnetic"}, {"method": "BLYP", "program": "our DFT code", "values": {"volume": 10.0}, "magnetic_order": "antiferromagnetic", "vCPU_hours": 0.67, "longest_run": "Our DFT code, BLYP relaxation (8 atoms, 210 k-points, spin-polarised, 10 steps): 2.6 min on 4 vCPUs (Intel Xeon)"}, {"method": "PBE", "program": "VASP 6.6.1", "values": {"volume": 9.53}, "magnetic_order": "antiferromagnetic"}, {"method": "PBE", "program": "our DFT code", "values": {"volume": 9.54}, "magnetic_order": "antiferromagnetic", "vCPU_hours": 0.8, "longest_run": "Our DFT code, PBE relaxation (8 atoms, 432 k-points, spin-polarised, 11 steps): 77 s on 4 vCPUs (Intel Xeon)"}, {"method": "PBEsol", "program": "our DFT code", "values": {"volume": 9.17, "a": 4.186}, "magnetic_order": "antiferromagnetic", "vCPU_hours": 0.32, "longest_run": "Our DFT code, PBEsol single point (4 atoms, 512 k-points, spin-polarised, light settings): 69 s on 4 vCPUs (Intel Xeon)"}, {"method": "PBEsol", "program": "VASP 6.6.1", "values": {"volume": 9.18, "a": 4.187}, "magnetic_order": "antiferromagnetic"}, {"method": "revPBE", "program": "our DFT code", "values": {"volume": 9.82}, "magnetic_order": "antiferromagnetic", "vCPU_hours": 0.48, "longest_run": "Our DFT code, revPBE relaxation (8 atoms, 210 k-points, spin-polarised, 12 steps): 49 s on 4 vCPUs (Intel Xeon)"}, {"method": "RPBE", "program": "our DFT code", "values": {"volume": 9.93}, "magnetic_order": "antiferromagnetic", "vCPU_hours": 0.67, "longest_run": "Our DFT code, RPBE relaxation (8 atoms, 210 k-points, spin-polarised, 10 steps): 2.4 min on 4 vCPUs (Intel Xeon)"}], "GGAs with dispersion forces": [{"method": "BEEF-vdW", "program": "VASP 6.6.1", "values": {"volume": 9.91}, "magnetic_order": "antiferromagnetic"}, {"method": "optB86b-vdW", "program": "VASP 6.6.1", "values": {"volume": 8.98}, "magnetic_order": "antiferromagnetic", "notes_on_the_results": {"notes": ["Its relaxed structure has space group P4/nmm."]}}, {"method": "optB88-vdW", "program": "VASP 6.6.1", "values": {"volume": 9.47}, "magnetic_order": "antiferromagnetic"}, {"method": "PBE+D3", "program": "our DFT code", "values": {"volume": 8.92}, "magnetic_order": "antiferromagnetic", "vCPU_hours": 0.99, "longest_run": "Our DFT code, PBE+D3 relaxation (8 atoms, 486 k-points, spin-polarised, 11 steps): 2.1 min on 4 vCPUs (Intel Xeon)", "notes_on_the_results": {"notes": ["Its relaxed structure has space group P4/nmm."]}}, {"method": "rev-vdW-DF2", "program": "VASP 6.6.1", "values": {"volume": 9.35}, "magnetic_order": "antiferromagnetic", "notes_on_the_results": {"notes": ["Its relaxed structure has space group R-3m."]}}, {"method": "revPBE+D3", "program": "our DFT code", "values": {"volume": 9.14}, "magnetic_order": "antiferromagnetic", "vCPU_hours": 1.7, "longest_run": "Our DFT code, revPBE+D3 relaxation (8 atoms, 486 k-points, spin-polarised, 10 steps): 2.2 min on 4 vCPUs (Intel Xeon)"}, {"method": "rVV10", "program": "VASP 6.6.1", "values": {"volume": 9.75}, "magnetic_order": "antiferromagnetic"}, {"method": "vdW-DF-cx", "program": "VASP 6.6.1", "values": {"volume": 9.2}, "magnetic_order": "antiferromagnetic", "notes_on_the_results": {"notes": ["Its relaxed structure has space group R-3m."]}}, {"method": "vdW-DF2", "program": "VASP 6.6.1", "values": {"volume": 10.35}, "magnetic_order": "antiferromagnetic"}, {"method": "vdW-DF3-opt2", "program": "VASP 6.6.1", "values": {"volume": 9.29}, "magnetic_order": "antiferromagnetic", "notes_on_the_results": {"notes": ["Its relaxed structure has space group R-3m."]}}], "meta-GGAs": [{"method": "LAK", "program": "VASP 6.6.1", "values": {"volume": 10.2}, "magnetic_order": "antiferromagnetic"}, {"method": "MS2", "program": "VASP 6.6.1", "values": {"volume": 9.65}, "magnetic_order": "antiferromagnetic"}, {"method": "revTPSS", "program": "VASP 6.6.1", "values": {"volume": 9.37}, "magnetic_order": "antiferromagnetic"}, {"method": "r²SCAN", "program": "our DFT code", "values": {"volume": 9.72}, "magnetic_order": "antiferromagnetic", "vCPU_hours": 0.58, "longest_run": "Our DFT code, r²SCAN relaxation (2 atoms, 21×21×21 k-mesh, spin-polarised, 5 steps): 44 s on 4 vCPUs (Intel Xeon)"}, {"method": "r²SCAN", "program": "VASP 6.6.1", "values": {"volume": 9.74}, "magnetic_order": "antiferromagnetic"}, {"method": "r²SCAN", "program": "ABINIT 10.8.3", "values": {"volume": 9.79}, "magnetic_order": "antiferromagnetic"}, {"method": "r²SCAN+D3", "program": "our DFT code", "values": {"volume": 9.57}, "magnetic_order": "antiferromagnetic", "vCPU_hours": 0.85, "longest_run": "Our DFT code, r²SCAN+D3 relaxation (8 atoms, 108 k-points, spin-polarised, 9 steps): 70 s on 4 vCPUs (Intel Xeon)"}, {"method": "r²SCAN+D4", "program": "our DFT code", "values": {"volume": 9.63}, "magnetic_order": "antiferromagnetic", "vCPU_hours": 0.59, "longest_run": "Our DFT code, r²SCAN+D4 relaxation (8 atoms, 108 k-points, spin-polarised, 9 steps): 67 s on 4 vCPUs (Intel Xeon)"}, {"method": "r²SCAN+rVV10", "program": "our DFT code", "values": {"volume": 9.62}, "magnetic_order": "antiferromagnetic", "vCPU_hours": 1.4, "longest_run": "Our DFT code, r²SCAN+rVV10 relaxation (8 atoms, 338 k-points, spin-polarised, 2 steps): 68 s on 16 vCPUs (Intel Xeon)"}, {"method": "SCAN", "program": "VASP 6.6.1", "values": {"volume": 9.73}, "magnetic_order": "antiferromagnetic"}], "functionals with a Hubbard U": [{"method": "PBE+U", "program": "our DFT code", "values": {"volume": 10.42, "a": 4.368}, "magnetic_order": "antiferromagnetic", "vCPU_hours": 0.45, "longest_run": "Our DFT code, PBE+U relaxation (8 atoms, 120 k-points, spin-polarised, 7 steps): 62 s on 4 vCPUs (Intel Xeon)"}, {"method": "r²SCAN+U", "program": "our DFT code", "values": {"volume": 10.01}, "magnetic_order": "antiferromagnetic", "vCPU_hours": 0.44, "longest_run": "Our DFT code, r²SCAN+U single point with band energies (8 atoms, 432 k-points, bands at 28 k-points, spin-polarised): 31 s on 4 vCPUs (Intel Xeon)"}], "hybrid functionals": [{"method": "B3LYP", "program": "our DFT code", "values": {"volume": 10.19}, "magnetic_order": "antiferromagnetic", "vCPU_hours": 2.7, "longest_run": "Our DFT code, B3LYP relaxation (8 atoms, 108 k-points, spin-polarised, 5 steps): 4.5 min on 16 vCPUs (Intel Xeon)"}, {"method": "HSE06", "program": "our DFT code", "values": {"volume": 9.85}, "magnetic_order": "antiferromagnetic", "vCPU_hours": 2.0, "longest_run": "Our DFT code, HSE06 relaxation (8 atoms, 108 k-points, spin-polarised, 5 steps): 2.1 min on 16 vCPUs (AMD EPYC)"}, {"method": "HSE06+D3", "program": "our DFT code", "values": {"volume": 9.45}, "magnetic_order": "antiferromagnetic", "vCPU_hours": 4.4, "longest_run": "Our DFT code, HSE06 single point with band energies (8 atoms, 108 k-points, bands at 6 k-points, spin-polarised): 4.7 min on 16 vCPUs (Intel Xeon)"}, {"method": "HSEsol", "program": "our DFT code", "values": {"volume": 9.49}, "magnetic_order": "antiferromagnetic", "vCPU_hours": 2.0, "longest_run": "Our DFT code, HSEsol relaxation (8 atoms, 108 k-points, spin-polarised, 5 steps): 2.2 min on 16 vCPUs (AMD EPYC)"}, {"method": "PBE0", "program": "our DFT code", "values": {"volume": 9.87}, "magnetic_order": "antiferromagnetic", "vCPU_hours": 3.0, "longest_run": "Our DFT code, PBE0 relaxation (8 atoms, 108 k-points, spin-polarised, 5 steps): 5.5 min on 16 vCPUs (Intel Xeon)"}, {"method": "r²SCAN0", "program": "our DFT code", "values": {"volume": 9.93, "a": 4.298}, "magnetic_order": "antiferromagnetic", "vCPU_hours": 2.0, "longest_run": "Our DFT code, r²SCAN0 relaxation (8 atoms, 108 k-points, spin-polarised, 5 steps): 2.3 min on 16 vCPUs (AMD EPYC)"}, {"method": "r²SCANh", "program": "our DFT code", "values": {"volume": 9.82}, "magnetic_order": "antiferromagnetic", "vCPU_hours": 3.4, "longest_run": "Our DFT code, r²SCANh relaxation (8 atoms, 108 k-points, spin-polarised, 5 steps): 6.4 min on 16 vCPUs (Intel Xeon)"}]}, "without_a_value": [{"methods": ["r²SCAN-L in VASP"], "why": "Our set-up doesn't run it."}, {"methods": ["OFR2 in VASP"], "why": "Our set-up doesn't run it."}], "notes_on_the_results": {"notes_on_several_methods": [{"methods": ["BLYP", "PBE", "revPBE", "RPBE", "BEEF-vdW", "optB88-vdW", "revPBE+D3", "rVV10", "vdW-DF2", "LAK", "MS2", "revTPSS", "r²SCAN", "r²SCAN+D3", "r²SCAN+D4", "r²SCAN+rVV10", "SCAN", "r²SCAN+U", "B3LYP", "HSE06", "HSE06+D3", "HSEsol", "PBE0", "r²SCANh"], "note": "Its relaxed structure has space group Pmmn."}]}}